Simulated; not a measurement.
{"material": "amorphous Ge₂₇As₆Se₄₀Te₂₇", "family": "selector and phase-change alloys", "design": {"base": "Se", "second": "As", "second_percent": 6, "third": "Ge", "third_percent": 27, "fourth": "Te", "fourth_percent": 27}, "nominal_atomic_percent": {"As": 6.0, "Ge": 27.0, "Se": 40.0, "Te": 27.0}, "method": "One cell of this glass, which learned potentials quenched from the melt and DFT then relaxed. One cell's values scatter about the glass's. The melts were cooled under a load, which was chosen to bring six trial glasses near their measured densities. So fast a quench leaves more disorder than a real glass has, and the composition may really crystallise or unmix. VASP then calculated the cells in r²SCAN+rVV10 at one k-point, without spin. A cell counts as relaxed if no force is over 0.15 eV/Å. A learned potential proposes how the ions follow a strain or a field, and directions in which it slides are pinned. That can leave one cell's modulus a fifth too high. The moduli are Voigt's averages, an upper bound. Neighbours are counted within 0.4 Å of the sum of their covalent radii but not across four-membered rings, and their means are over the atoms. The mean bond length averages each kind of bond's median. The formation energy is from the elements' crystals and molecules, whose runs had their own cutoff and k-meshes, with no correction. The electrons' responses are plain r²SCAN's. The spectrum is of independent electrons on a finer mesh, with the empty bands raised by HSE06's shift. Tauc's line is fitted where α is 100,000 to 400,000 per cm. The index is at 1550 nm, from that spectrum alone. The index leaves out the defects' absorption, below the Tauc gap or under 0.25 eV in r²SCAN. A nearly gapless cell's index can be a fifth from the others'.", "check_against_measurements": {"summary": "Against measurements on chalcogenide films and glasses, this method's mean error, and its root-mean-square error in a change, were: density 3% low and 4% (32 cases, and 1 with no value); Young's modulus 14% low and 20% (32 cases); index 7% high and 11% (18 cases); dielectric constant κ 4% high and 24% (8 cases, and 2 with no value); Tauc gap 22% low and 29% (27 cases). Over amorphous materials of all sorts, they were 1% high and 2% for 50 bond lengths, and 1% high and 13% for 53 coordination numbers. Between like materials the Tauc gap did no better than predicting no change. There were too few cases to judge dielectric constant κ. No formation energy or thermal conductivity was compared.", "properties": {"density": {"bar": "met", "least_change_taken_as_resolved": "10%"}, "Young's modulus": {"bar": "missed, with an error in a change of 20%, against a bar of 13% and 44% for predicting no change", "least_change_taken_as_resolved": "22%"}, "refractive index": {"bar": "missed, with an error in a change of 11%, against a bar of 3.5% and 22% for predicting no change", "least_change_taken_as_resolved": "13%"}, "mean bond length": {"bar": "missed, with an error in a change of 2.7% among films, against a bar of 2% and 22% for predicting no change", "least_change_taken_as_resolved": "4%"}, "mean coordination number": {"bar": "missed, with an error in a change of 13% (15% among films), against a bar of 10% and 69% for predicting no change", "least_change_taken_as_resolved": "17%"}}, "failed": {"Tauc gap, between like materials": "an error in a change of 29%, against a bar of 9% and 24% for predicting no change"}}, "atoms_in_the_cell": {"As": 6, "Ge": 27, "Se": 40, "Te": 27}, "density_g_per_cm3": 4.823, "youngs_modulus_gpa": 21.345, "mean_coordination": 2.64, "mean_bond_length_angstrom": 2.5, "formation_energy_ev_per_atom": -0.077, "refractive_index": 3.481, "tauc_gap_ev": 0.767, "bulk_modulus_gpa": 17.38, "shear_modulus_gpa": 8.239, "hse06_gap_between_levels_at_gamma_ev": 0.507, "failures": ["It gave no response to a field. The electrons didn't reach self-consistency."], "structure_from_the_learned_potential": {"cubic_cell_side_angstrom": 14.542, "positions_angstrom": {"As": [[5.917, 5.507, 12.796], [8.061, 3.109, 4.571], [0.274, 3.957, 8.538], [5.597, 0.66, 12.399], [11.731, 5.147, 10.188], [3.718, 6.684, 13.038]], "Ge": [[12.574, 6.696, 5.639], [0.762, 3.838, 6.103], [12.547, 9.224, 0.96], [2.17, 11.84, 13.355], [13.559, 13.027, 0.386], [8.636, 9.514, 0.161], [14.504, 12.823, 3.327], [12.18, 3.561, 4.075], [4.63, 10.202, 7.736], [8.474, 6.608, 10.274], [2.37, 10.19, 10.636], [7.55, 11.076, 5.813], [7.09, 1.41, 9.076], [4.191, 9.61, 5.381], [5.764, 11.618, 14.299], [9.604, 8.541, 3.676], [6.911, 4.622, 7.562], [0.724, 7.919, 7.291], [1.358, 11.612, 7.464], [3.785, 2.959, 8.01], [9.616, 13.572, 7.496], [3.852, 6.312, 0.926], [11.025, 11.802, 12.838], [12.603, 13.144, 6.722], [11.265, 8.009, 12.321], [9.55, 4.775, 3.271], [1.533, 3.588, 14.458]], "Se": [[14.142, 2.216, 4.897], [6.909, 10.644, 8.072], [3.393, 12.433, 11.259], [3.096, 3.513, 5.809], [14.038, 0.189, 1.959], [6.166, 4.539, 5.356], [12.834, 6.248, 12.102], [11.941, 7.916, 3.603], [9.952, 7.538, 14.308], [11.113, 11.738, 7.981], [7.093, 13.242, 0.913], [5.047, 0.919, 7.984], [12.782, 8.062, 7.511], [11.206, 12.832, 0.414], [0.202, 13.703, 7.525], [12.684, 11.987, 4.647], [9.372, 10.437, 2.233], [14.54, 11.112, 1.511], [6.254, 9.343, 0.371], [11.454, 4.697, 6.165], [8.809, 10.923, 12.766], [8.305, 13.335, 5.527], [12.639, 9.974, 12.788], [3.581, 12.34, 7.848], [8.109, 6.745, 3.691], [8.294, 13.937, 9.444], [4.277, 7.446, 4.447], [9.489, 9.665, 5.757], [0.393, 10.421, 9.337], [6.827, 2.363, 11.235], [7.988, 6.681, 7.93], [4.757, 2.123, 14.102], [5.752, 11.017, 4.232], [3.619, 12.203, 0.634], [6.807, 7.483, 11.713], [1.869, 2.29, 9.232], [1.836, 9.516, 12.829], [11.345, 0.626, 7.025], [8.521, 2.875, 7.935], [5.044, 4.705, 9.016]], "Te": [[2.785, 4.262, 2.099], [6.753, 2.213, 2.515], [6.472, 6.122, 0.788], [2.369, 1.249, 13.675], [1.949, 4.99, 12.311], [14.357, 7.403, 0.356], [10.509, 1.754, 1.197], [0.557, 6.233, 4.999], [5.847, 11.703, 11.653], [2.396, 13.048, 4.149], [13.53, 3.199, 0.219], [12.917, 5.337, 1.829], [4.03, 8.538, 9.601], [1.575, 6.108, 9.08], [5.152, 0.699, 4.289], [7.891, 0.171, 13.526], [0.013, 13.182, 12.54], [9.488, 4.489, 11.334], [3.133, 8.414, 2.316], [8.783, 3.879, 0.78], [11.321, 1.394, 12.389], [11.552, 13.574, 10.946], [12.886, 2.776, 10.449], [10.629, 1.379, 3.9], [2.924, 0.897, 2.735], [1.564, 10.222, 5.18], [10.172, 8.553, 10.065]]}}, "structure_relaxed_by_dft": {"cubic_cell_side_angstrom": 14.587, "positions_angstrom": {"As": [[5.8, 5.18, 12.844], [7.839, 3.445, 4.324], [0.357, 4.027, 8.586], [5.494, 0.616, 12.296], [11.87, 5.142, 10.394], [3.562, 6.377, 12.874]], "Ge": [[12.715, 6.809, 5.843], [0.835, 3.926, 6.147], [12.777, 9.449, 1.141], [2.442, 11.773, 13.357], [13.824, 13.101, 0.397], [8.729, 9.596, 0.385], [14.546, 12.956, 3.433], [12.384, 3.612, 4.094], [4.459, 10.2, 7.454], [8.507, 6.43, 10.447], [2.647, 9.948, 10.772], [7.389, 11.327, 5.702], [7.051, 1.338, 8.899], [4.227, 9.676, 5.014], [5.944, 11.727, 14.383], [9.707, 8.747, 3.807], [6.934, 4.647, 7.542], [0.846, 8.107, 7.508], [0.762, 11.284, 7.586], [3.82, 2.914, 7.92], [9.641, 13.644, 7.38], [3.498, 6.138, 0.743], [11.146, 11.847, 13.028], [12.696, 13.33, 6.919], [11.218, 8.022, 12.603], [9.698, 4.948, 3.243], [1.251, 3.328, 14.35]], "Se": [[14.246, 2.252, 4.982], [6.607, 11.125, 7.932], [3.586, 12.265, 11.16], [3.186, 3.7, 5.78], [14.155, 0.265, 2.01], [6.287, 5.004, 5.316], [12.817, 6.285, 12.377], [12.07, 8.199, 3.922], [9.933, 7.553, 0.002], [11.072, 11.801, 7.872], [7.318, 13.372, 0.866], [4.99, 0.816, 7.842], [12.95, 8.041, 7.813], [11.444, 12.936, 0.512], [0.068, 13.705, 8.057], [12.735, 12.213, 4.779], [9.544, 10.654, 2.374], [0.185, 11.203, 1.627], [6.345, 9.457, 0.506], [11.575, 4.775, 6.173], [8.948, 10.945, 12.986], [8.451, 13.437, 5.329], [12.694, 9.95, 13.028], [3.105, 12.086, 7.836], [8.366, 7.032, 2.939], [8.347, 13.992, 9.342], [4.549, 7.606, 3.99], [8.823, 9.422, 5.902], [0.491, 10.175, 9.928], [6.774, 2.28, 11.079], [8.02, 6.657, 8.115], [4.509, 2.046, 13.948], [5.642, 11.442, 4.108], [3.825, 12.566, 0.511], [6.781, 7.182, 11.895], [1.931, 2.313, 9.192], [2.586, 9.4, 13.11], [11.34, 0.718, 7.11], [8.466, 2.814, 7.714], [5.069, 4.637, 8.989]], "Te": [[2.607, 3.948, 1.916], [6.326, 2.912, 2.238], [6.108, 5.971, 0.758], [2.172, 1.023, 13.493], [1.568, 4.877, 12.274], [14.559, 7.567, 0.408], [10.212, 1.537, 1.279], [0.632, 6.373, 5.137], [6.033, 11.627, 11.742], [2.315, 13.079, 4.451], [13.306, 3.184, 0.419], [13.188, 5.463, 2.034], [4.34, 8.516, 9.46], [1.766, 6.147, 9.142], [5.279, 0.992, 3.932], [7.817, 0.306, 13.431], [0.149, 12.896, 12.536], [9.602, 4.251, 11.31], [2.496, 8.077, 2.232], [9.106, 3.999, 0.741], [11.782, 1.306, 12.729], [11.606, 13.536, 11.092], [13.089, 2.793, 10.645], [10.695, 1.513, 4.001], [2.843, 0.797, 2.718], [1.685, 10.149, 4.674], [10.139, 8.44, 10.302]]}}, "run_times": ["melt and quench on a learned NEP in LAMMPS, and an anneal on PET-MAD-S 1.6, 6 runs (100 atoms): 1,084 to 1,138 s each on 4 vCPUs (AMD EPYC).", "r²SCAN+rVV10 relaxation in VASP, 6 runs (100 atoms): 675 to 2,624 s each on 16 vCPUs (AMD EPYC).", "r²SCAN response to a field in VASP, 3 runs (100 atoms): 2,309 to 3,761 s each on 16 vCPUs (AMD EPYC).", "r²SCAN+rVV10 force constants in VASP, 3 runs (100 atoms): 563 to 852 s each on 16 vCPUs (AMD EPYC).", "r²SCAN+rVV10 elastic constants in VASP, 6 runs (100 atoms): 961 to 1,657 s each on 16 vCPUs (AMD EPYC, Intel Xeon).", "HSE06 levels in VASP, 4 runs (100 atoms): 180 to 243 s each on 16 vCPUs (AMD EPYC).", "r²SCAN optical spectrum in VASP, 4 runs (100 atoms): 615 to 1,044 s each on 16 vCPUs (AMD EPYC).", "r²SCAN response to a field in VASP, with no result: 7,709 s on 16 vCPUs (AMD EPYC)."]}